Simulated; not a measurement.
{"material": "amorphous Al₀.₇Zr₀.₃O₁.₆₅ on 4H-SiC", "family": "amorphous insulators on GaN and silicon carbide", "design": {"channel": "4H-SiC", "host": "Al", "guest": "Zr", "share": 0.3, "nitrogen": 0}, "what": "one periodic stack of amorphous Al₀.₇Zr₀.₃O₁.₆₅ and 4H-SiC(0001), with two interfaces", "formula": "Al28Zr12C120H24O78Si120", "method": "Quenched from the melt with the learned potential PET-MAD, and partly relaxed in r²SCAN with the channel's inner planes held. The barriers use this stack's line-up, HSE06 edges for the channel, and dielectric-dependent PBE0 edges for the vibrating glass. The channel is two mirrored halves, whose backs are capped with hydrogen and face each other across a gap.", "check_against_measurements": {"summary": "Barriers for holes were compared with 18 photoemission values from three groups, mostly of simple oxides on GaN. A change of insulator within one group's values was 0.63 eV off, against 1.03 eV for predicting no change, but among the metal oxides alone it was hardly better than predicting no change. Barriers for electrons failed the same check (1.6 eV off, no better than no change), and oxynitrides, the interface's own dipole and the other properties are unchecked.", "properties": {"barrier for holes": {"bar": "missed, with an error in a change of 0.63 eV, where 0.5 was allowed and predicting no change gives 1.03", "least_change_taken_as_resolved": "0.65 eV"}}, "failed": {"barrier for electrons": "an error in a change of 1.63 eV, against a bar of 0.50 and 1.60 for predicting no change"}}, "known_limit": "Against 12 measured cases on GaN and SiC, ten of this method's conduction edges were within about 0.8 eV, as often high as low. MgO's was about 3 eV too low, and that of an oxide of Al and Ti 1.5 eV too high. So a change in the barrier for electrons between insulators was no better than predicting none.", "caveats": ["By our own rule, a cell is partly crystallised if its cations' strongest Bragg peak is over half a perfect crystal's. Glassy ones have 0.15 to 0.4 of it, and some lie between.", "The hybrid's gaps of these glasses can miss those of real films by about 2 eV either way. Silica's is 9.9 eV against a measured 8.9 (Afanas'ev and Stesmans, 2000), and MgO's barriers on GaN are 2.3 eV for holes and 0.1 for electrons, against a measured 1.2 and 2.8 (Supardan and colleagues, 2019)."], "against_photoemission": "This very pair wasn't compared. In the check's Al₂O₃ on 4H-SiC, the insulator's conduction edge over the channel's valence edge is 0.82 eV below one group's measured value, and the barrier for holes is 0.71 eV above one group's measured value. This design may miss by another amount.", "quench_ps": 13.8, "partly_crystallised": false, "strongest_bragg_peak_of_the_cations": 0.179, "barriers_ev": {"electrons": 1.136, "holes": 2.592}, "r2scan_gap_at_one_k_point_ev": 2.306, "largest_force_left_ev_angstrom": 0.108, "structure_from_learned_potential": {"lattice_angstrom": [[9.228, 5.328, 0.0], [-9.228, 5.328, 0.0], [0.0, 0.0, 44.883]], "sites_fractional": [["Si", 0.9999, 0.5008, 0.6102], ["Si", 0.1637, 0.8286, 0.6101], ["Si", 0.9921, 0.9946, 0.6111], ["Si", 0.1612, 0.3326, 0.6119], ["Si", 0.3314, 0.6657, 0.61], ["Si", 0.3292, 0.1663, 0.6111], ["Si", 0.4989, 0.5012, 0.6092], ["Si", 0.6641, 0.8306, 0.6106], ["Si", 0.4981, 0.0012, 0.6118], ["Si", 0.6674, 0.3318, 0.6116], ["Si", 0.8306, 0.6636, 0.6107], ["Si", 0.8325, 0.1683, 0.6093], ["C", 0.1661, 0.6663, 0.5959], ["C", 0.3305, 0.999, 0.5975], ["C", 0.1623, 0.1649, 0.5978], ["C", 0.3296, 0.4975, 0.5964], ["C", 0.4991, 0.8349, 0.5971], ["C", 0.4987, 0.332, 0.5976], ["C", 0.6659, 0.6667, 0.5959], ["C", 0.8289, 0.9987, 0.5964], ["C", 0.6636, 0.1647, 0.5967], ["C", 0.8314, 0.4978, 0.5966], ["C", 0.9988, 0.8311, 0.5969], ["C", 0.9984, 0.3339, 0.596], ["Si", 0.1665, 0.6666, 0.5542], ["Si", 0.3328, 0.9997, 0.5548], ["Si", 0.1659, 0.1665, 0.5552], ["Si", 0.3322, 0.4992, 0.5546], ["Si", 0.5002, 0.8341, 0.5548], ["Si", 0.4998, 0.333, 0.5549], ["Si", 0.6667, 0.6669, 0.5543], ["Si", 0.8323, 0.9995, 0.5545], ["Si", 0.6659, 0.1661, 0.5546], ["Si", 0.8327, 0.4993, 0.5547], ["Si", 0.9999, 0.833, 0.5547], ["Si", 0.0, 0.3336, 0.5544], ["C", 0.1667, 0.5, 0.5406], ["C", 0.3333, 0.8333, 0.5406], ["C", 0.1667, 1.0, 0.5406], ["C", 0.3333, 0.3333, 0.5406], ["C", 0.5, 0.6667, 0.5406], ["C", 0.5, 0.1667, 0.5406], ["C", 0.6667, 0.5, 0.5406], ["C", 0.8333, 0.8333, 0.5406], ["C", 0.6667, 1.0, 0.5406], ["C", 0.8333, 0.3333, 0.5406], ["C", 0.0, 0.6667, 0.5406], ["C", 0.0, 0.1667, 0.5406], ["Si", 0.1667, 0.5, 0.4984], ["Si", 0.3333, 0.8333, 0.4984], ["Si", 0.1667, 1.0, 0.4984], ["Si", 0.3333, 0.3333, 0.4984], ["Si", 0.5, 0.6667, 0.4984], ["Si", 0.5, 0.1667, 0.4984], ["Si", 0.6667, 0.5, 0.4984], ["Si", 0.8333, 0.8333, 0.4984], ["Si", 0.6667, 1.0, 0.4984], ["Si", 0.8333, 0.3333, 0.4984], ["Si", 0.0, 0.6667, 0.4984], ["Si", 0.0, 0.1667, 0.4984], ["C", 0.1667, 0.6667, 0.4843], ["C", 0.3333, 0.0, 0.4843], ["C", 0.1667, 0.1667, 0.4843], ["C", 0.3333, 0.5, 0.4843], ["C", 0.5, 0.8333, 0.4843], ["C", 0.5, 0.3333, 0.4843], ["C", 0.6667, 0.6667, 0.4843], ["C", 0.8333, 0.0, 0.4843], ["C", 0.6667, 0.1667, 0.4843], ["C", 0.8333, 0.5, 0.4843], ["C", 0.0, 0.8333, 0.4843], ["C", 0.0, 0.3333, 0.4843], ["Si", 0.1667, 0.6667, 0.4423], ["Si", 0.3333, 0.0, 0.4423], ["Si", 0.1667, 0.1667, 0.4423], ["Si", 0.3333, 0.5, 0.4423], ["Si", 0.5, 0.8333, 0.4423], ["Si", 0.5, 0.3333, 0.4423], ["Si", 0.6667, 0.6667, 0.4423], ["Si", 0.8333, 0.0, 0.4423], ["Si", 0.6667, 0.1667, 0.4423], ["Si", 0.8333, 0.5, 0.4423], ["Si", 0.0, 0.8333, 0.4423], ["Si", 0.0, 0.3333, 0.4423], ["C", 1.0, 0.5, 0.4284], ["C", 0.1667, 0.8333, 0.4284], ["C", 0.0, 0.0, 0.4284], ["C", 0.1667, 0.3333, 0.4284], ["C", 0.3333, 0.6667, 0.4284], ["C", 0.3333, 0.1667, 0.4284], ["C", 0.5, 0.5, 0.4284], ["C", 0.6667, 0.8333, 0.4284], ["C", 0.5, 1.0, 0.4284], ["C", 0.6667, 0.3333, 0.4284], ["C", 0.8333, 0.6667, 0.4284], ["C", 0.8333, 0.1667, 0.4284], ["Si", 1.0, 0.5, 0.3862], ["Si", 0.1667, 0.8333, 0.3862], ["Si", 0.0, 0.0, 0.3862], ["Si", 0.1667, 0.3333, 0.3862], ["Si", 0.3333, 0.6667, 0.3862], ["Si", 0.3333, 0.1667, 0.3862], ["Si", 0.5, 0.5, 0.3862], ["Si", 0.6667, 0.8333, 0.3862], ["Si", 0.5, 1.0, 0.3862], ["Si", 0.6667, 0.3333, 0.3862], ["Si", 0.8333, 0.6667, 0.3862], ["Si", 0.8333, 0.1667, 0.3862], ["C", 0.1667, 0.6667, 0.3721], ["C", 0.3333, 0.0, 0.3721], ["C", 0.1667, 0.1667, 0.3721], ["C", 0.3333, 0.5, 0.3721], ["C", 0.5, 0.8333, 0.3721], ["C", 0.5, 0.3333, 0.3721], ["C", 0.6667, 0.6667, 0.3721], ["C", 0.8333, 0.0, 0.3721], ["C", 0.6667, 0.1667, 0.3721], ["C", 0.8333, 0.5, 0.3721], ["C", 0.0, 0.8333, 0.3721], ["C", 0.0, 0.3333, 0.3721], ["H", 0.1667, 0.6667, 0.3483], ["H", 0.3333, 0.0, 0.3483], ["H", 0.1667, 0.1667, 0.3483], ["H", 0.3333, 0.5, 0.3483], ["H", 0.5, 0.8333, 0.3483], ["H", 0.5, 0.3333, 0.3483], ["H", 0.6667, 0.6667, 0.3483], ["H", 0.8333, 0.0, 0.3483], ["H", 0.6667, 0.1667, 0.3483], ["H", 0.8333, 0.5, 0.3483], ["H", 0.0, 0.8333, 0.3483], ["H", 0.0, 0.3333, 0.3483], ["Si", 0.9983, 0.5014, 0.007], ["Si", 0.1696, 0.8356, 0.9999], ["Si", 0.9988, 0.0048, 0.0004], ["Si", 0.1661, 0.3378, 0.9981], ["Si", 0.3371, 0.667, 0.9993], ["Si", 0.3275, 0.1648, 0.9983], ["Si", 0.5013, 0.5002, 0.999], ["Si", 0.6646, 0.833, 0.0014], ["Si", 0.4971, 0.0006, 0.9995], ["Si", 0.6667, 0.3292, 0.9978], ["Si", 0.8376, 0.6789, 0.9974], ["Si", 0.8288, 0.1639, 0.0001], ["C", 0.1683, 0.666, 0.0138], ["C", 0.3326, 0.0019, 0.0142], ["C", 0.1651, 0.1713, 0.0137], ["C", 0.3332, 0.4996, 0.0136], ["C", 0.4988, 0.8343, 0.0144], ["C", 0.4999, 0.3317, 0.0119], ["C", 0.6679, 0.6677, 0.0139], ["C", 0.8311, 1.0, 0.0145], ["C", 0.6657, 0.166, 0.0142], ["C", 0.8318, 0.5045, 0.012], ["C", 0.0031, 0.8384, 0.0136], ["C", 0.9968, 0.3327, 0.0135], ["Si", 0.1678, 0.6671, 0.0567], ["Si", 0.3333, 0.001, 0.0558], ["Si", 0.1671, 0.1678, 0.0556], ["Si", 0.3336, 0.4996, 0.0556], ["Si", 0.4999, 0.8335, 0.0561], ["Si", 0.4996, 0.3324, 0.0549], ["Si", 0.667, 0.6669, 0.0558], ["Si", 0.8325, 0.9996, 0.0564], ["Si", 0.6658, 0.1661, 0.0559], ["Si", 0.8321, 0.501, 0.056], ["Si", 0.0006, 0.8348, 0.0557], ["Si", 0.9996, 0.3326, 0.0566], ["C", 0.1667, 0.5, 0.07], ["C", 0.3333, 0.8333, 0.07], ["C", 0.1667, 1.0, 0.07], ["C", 0.3333, 0.3333, 0.07], ["C", 0.5, 0.6667, 0.07], ["C", 0.5, 0.1667, 0.07], ["C", 0.6667, 0.5, 0.07], ["C", 0.8333, 0.8333, 0.07], ["C", 0.6667, 1.0, 0.07], ["C", 0.8333, 0.3333, 0.07], ["C", 0.0, 0.6667, 0.07], ["C", 0.0, 0.1667, 0.07], ["Si", 0.1667, 0.5, 0.1122], ["Si", 0.3333, 0.8333, 0.1122], ["Si", 0.1667, 1.0, 0.1122], ["Si", 0.3333, 0.3333, 0.1122], ["Si", 0.5, 0.6667, 0.1122], ["Si", 0.5, 0.1667, 0.1122], ["Si", 0.6667, 0.5, 0.1122], ["Si", 0.8333, 0.8333, 0.1122], ["Si", 0.6667, 1.0, 0.1122], ["Si", 0.8333, 0.3333, 0.1122], ["Si", 0.0, 0.6667, 0.1122], ["Si", 0.0, 0.1667, 0.1122], ["C", 0.1667, 0.6667, 0.1262], ["C", 0.3333, 0.0, 0.1262], ["C", 0.1667, 0.1667, 0.1262], ["C", 0.3333, 0.5, 0.1262], ["C", 0.5, 0.8333, 0.1262], ["C", 0.5, 0.3333, 0.1262], ["C", 0.6667, 0.6667, 0.1262], ["C", 0.8333, 0.0, 0.1262], ["C", 0.6667, 0.1667, 0.1262], ["C", 0.8333, 0.5, 0.1262], ["C", 0.0, 0.8333, 0.1262], ["C", 0.0, 0.3333, 0.1262], ["Si", 0.1667, 0.6667, 0.1683], ["Si", 0.3333, 0.0, 0.1683], ["Si", 0.1667, 0.1667, 0.1683], ["Si", 0.3333, 0.5, 0.1683], ["Si", 0.5, 0.8333, 0.1683], ["Si", 0.5, 0.3333, 0.1683], ["Si", 0.6667, 0.6667, 0.1683], ["Si", 0.8333, 0.0, 0.1683], ["Si", 0.6667, 0.1667, 0.1683], ["Si", 0.8333, 0.5, 0.1683], ["Si", 0.0, 0.8333, 0.1683], ["Si", 0.0, 0.3333, 0.1683], ["C", 1.0, 0.5, 0.1822], ["C", 0.1667, 0.8333, 0.1822], ["C", 0.0, 0.0, 0.1822], ["C", 0.1667, 0.3333, 0.1822], ["C", 0.3333, 0.6667, 0.1822], ["C", 0.3333, 0.1667, 0.1822], ["C", 0.5, 0.5, 0.1822], ["C", 0.6667, 0.8333, 0.1822], ["C", 0.5, 1.0, 0.1822], ["C", 0.6667, 0.3333, 0.1822], ["C", 0.8333, 0.6667, 0.1822], ["C", 0.8333, 0.1667, 0.1822], ["Si", 1.0, 0.5, 0.2244], ["Si", 0.1667, 0.8333, 0.2244], ["Si", 0.0, 0.0, 0.2244], ["Si", 0.1667, 0.3333, 0.2244], ["Si", 0.3333, 0.6667, 0.2244], ["Si", 0.3333, 0.1667, 0.2244], ["Si", 0.5, 0.5, 0.2244], ["Si", 0.6667, 0.8333, 0.2244], ["Si", 0.5, 1.0, 0.2244], ["Si", 0.6667, 0.3333, 0.2244], ["Si", 0.8333, 0.6667, 0.2244], ["Si", 0.8333, 0.1667, 0.2244], ["C", 0.1667, 0.6667, 0.2384], ["C", 0.3333, 0.0, 0.2384], ["C", 0.1667, 0.1667, 0.2384], ["C", 0.3333, 0.5, 0.2384], ["C", 0.5, 0.8333, 0.2384], ["C", 0.5, 0.3333, 0.2384], ["C", 0.6667, 0.6667, 0.2384], ["C", 0.8333, 0.0, 0.2384], ["C", 0.6667, 0.1667, 0.2384], ["C", 0.8333, 0.5, 0.2384], ["C", 0.0, 0.8333, 0.2384], ["C", 0.0, 0.3333, 0.2384], ["H", 0.1667, 0.6667, 0.2623], ["H", 0.3333, 0.0, 0.2623], ["H", 0.1667, 0.1667, 0.2623], ["H", 0.3333, 0.5, 0.2623], ["H", 0.5, 0.8333, 0.2623], ["H", 0.5, 0.3333, 0.2623], ["H", 0.6667, 0.6667, 0.2623], ["H", 0.8333, 0.0, 0.2623], ["H", 0.6667, 0.1667, 0.2623], ["H", 0.8333, 0.5, 0.2623], ["H", 0.0, 0.8333, 0.2623], ["H", 0.0, 0.3333, 0.2623], ["Al", 0.6003, 0.921, 0.7171], ["O", 0.4123, 0.9357, 0.8055], ["Zr", 0.1458, 0.8974, 0.771], ["Zr", 0.8607, 0.2926, 0.8526], ["O", 0.8903, 0.3603, 0.9195], ["O", 0.2869, 0.2564, 0.7167], ["Al", 0.5035, 0.6097, 0.7716], ["Al", 0.4959, 0.9926, 0.9254], ["Al", 0.7954, 0.6319, 0.6836], ["O", 0.393, 0.7422, 0.8558], ["O", 0.5429, 0.1665, 0.9115], ["O", 0.4987, 0.4198, 0.882], ["O", 0.4739, 0.7649, 0.6992], ["O", 0.8918, 0.3243, 0.696], ["O", 0.8009, 0.7969, 0.6975], ["O", 0.987, 0.0172, 0.964], ["Zr", 0.5359, 0.2654, 0.8734], ["O", 0.6434, 0.1589, 0.8442], ["O", 0.9888, 0.1212, 0.6926], ["O", 0.5082, 0.5191, 0.9631], ["O", 0.176, 0.8256, 0.6482], ["O", 0.0161, 0.5144, 0.6461], ["O", 0.1439, 0.3277, 0.648], ["O", 0.3423, 0.8367, 0.9114], ["O", 0.1472, 0.1208, 0.7929], ["O", 0.3946, 0.1908, 0.8373], ["Zr", 0.3658, 0.2313, 0.7973], ["O", 0.6732, 0.637, 0.7555], ["Al", 0.1467, 0.0825, 0.9403], ["O", 0.3414, 0.6714, 0.646], ["O", 0.9611, 0.9749, 0.6462], ["Al", 0.4822, 0.6641, 0.6653], ["O", 0.009, 0.6613, 0.9168], ["Zr", 0.8498, 0.7864, 0.8354], ["O", 0.352, 0.6007, 0.7514], ["Al", 0.6071, 0.6055, 0.8875], ["Al", 0.502, 0.6641, 0.9477], ["O", 0.94, 0.2043, 0.8806], ["Al", 0.9653, 0.4866, 0.7198], ["O", 0.1772, 0.7505, 0.754], ["Al", 0.7885, 0.9857, 0.9416], ["O", 0.0843, 0.8297, 0.8109], ["O", 0.6856, 0.3202, 0.9627], ["Al", 0.203, 0.6126, 0.7672], ["O", 0.4956, 0.0037, 0.9639], ["Al", 0.9965, 0.0902, 0.8147], ["O", 0.1819, 0.8223, 0.9651], ["O", 0.6784, 0.0378, 0.9206], ["O", 0.8275, 0.1526, 0.9634], ["Al", 0.8887, 0.5605, 0.8885], ["O", 0.8235, 0.6264, 0.8047], ["O", 0.5129, 0.6809, 0.9088], ["Al", 0.3899, 0.7722, 0.8191], ["Al", 0.9785, 0.0632, 0.8873], ["Al", 0.7287, 0.2282, 0.9357], ["O", 0.6965, 0.0881, 0.7862], ["Al", 0.3196, 0.9984, 0.6649], ["O", 0.1553, 0.5855, 0.7012], ["Al", 0.1736, 0.8044, 0.9272], ["O", 0.1481, 0.3457, 0.9624], ["O", 0.6685, 0.7057, 0.8541], ["O", 0.5725, 0.2563, 0.7895], ["O", 0.9767, 0.1805, 0.7549], ["O", 0.2181, 0.529, 0.9035], ["Al", 0.8265, 0.9451, 0.6725], ["Al", 0.4071, 0.0757, 0.7241], ["Al", 0.7958, 0.7997, 0.7369], ["O", 0.5288, 0.7556, 0.7959], ["O", 0.2123, 0.6334, 0.8058], ["Al", 0.5653, 0.1034, 0.8089], ["O", 0.7497, 0.3989, 0.8713], ["Zr", 0.8891, 0.2823, 0.7754], ["O", 0.8375, 0.1795, 0.646], ["O", 0.5038, 0.208, 0.6959], ["O", 0.1219, 0.1818, 0.9118], ["Zr", 0.7041, 0.4679, 0.7772], ["O", 0.948, 0.6981, 0.8587], ["O", 0.7685, 0.63, 0.9037], ["O", 0.3566, 0.6731, 0.9634], ["O", 0.2995, 0.1498, 0.9626], ["O", 0.8494, 0.7068, 0.9623], ["O", 0.1043, 0.9241, 0.92], ["O", 0.6564, 0.815, 0.6479], ["O", 0.8393, 0.9283, 0.8015], ["Zr", 0.6759, 0.1865, 0.6802], ["O", 0.6709, 0.3201, 0.6478], ["Zr", 0.0746, 0.353, 0.92], ["O", 0.9854, 0.9033, 0.7453], ["Al", 0.6876, 0.92, 0.7845], ["O", 0.9453, 0.6202, 0.6973], ["O", 0.6948, 0.8874, 0.7457], ["Al", 0.0938, 0.6569, 0.6718], ["O", 0.9864, 0.0069, 0.8505], ["O", 0.6609, 0.8308, 0.9636], ["O", 0.8689, 0.415, 0.8068], ["O", 0.9589, 0.2338, 0.816], ["O", 0.8074, 0.4192, 0.7466], ["Al", 0.3619, 0.6935, 0.8919], ["Al", 0.9077, 0.7703, 0.9256], ["O", 0.5002, 0.5141, 0.6456], ["Zr", 0.4396, 0.3589, 0.6832], ["O", 0.5567, 0.0502, 0.7262], ["Al", 0.3213, 0.605, 0.7122], ["O", 0.3761, 0.5087, 0.6908], ["O", 0.8602, 0.9215, 0.9127], ["O", 0.8312, 0.6605, 0.6462], ["O", 0.7176, 0.0153, 0.6883], ["O", 0.3278, 0.1584, 0.6484], ["O", 0.266, 0.9534, 0.7013], ["O", 0.6323, 0.4961, 0.697], ["O", 0.4881, 0.0153, 0.6492], ["Al", 0.991, 0.2674, 0.671], ["O", 0.3264, 0.0875, 0.7584], ["Zr", 0.089, 0.1243, 0.7295], ["Zr", 0.0157, 0.617, 0.8247], ["O", 0.0115, 0.5029, 0.8605], ["O", 0.4731, 0.4437, 0.7868], ["O", 0.0545, 0.4589, 0.7528]]}, "structure_after_r2scan": {"lattice_angstrom": [[9.228, 5.328, 0.0], [-9.228, 5.328, 0.0], [0.0, 0.0, 44.883]], "sites_fractional": [["Si", 0.0007, 0.4998, 0.6099], ["Si", 0.1642, 0.8284, 0.6099], ["Si", 0.9938, 0.9955, 0.611], ["Si", 0.1624, 0.3329, 0.6115], ["Si", 0.3326, 0.6658, 0.6103], ["Si", 0.3309, 0.168, 0.6109], ["Si", 0.5004, 0.5019, 0.6087], ["Si", 0.6657, 0.8309, 0.6105], ["Si", 0.4985, 0.0012, 0.612], ["Si", 0.6678, 0.3325, 0.6116], ["Si", 0.832, 0.6645, 0.6103], ["Si", 0.8337, 0.1687, 0.6093], ["C", 0.167, 0.6662, 0.596], ["C", 0.3311, 0.9993, 0.5976], ["C", 0.1636, 0.1653, 0.5977], ["C", 0.3308, 0.4981, 0.5964], ["C", 0.5, 0.8351, 0.5974], ["C", 0.4999, 0.3328, 0.5974], ["C", 0.6674, 0.6674, 0.5957], ["C", 0.8302, 0.9993, 0.5965], ["C", 0.6644, 0.165, 0.5971], ["C", 0.8324, 0.4981, 0.5967], ["C", 0.0, 0.8319, 0.5968], ["C", 0.999, 0.3336, 0.5958], ["Si", 0.1667, 0.6665, 0.5543], ["Si", 0.3328, 0.9997, 0.5548], ["Si", 0.166, 0.1665, 0.5551], ["Si", 0.3322, 0.4993, 0.5545], ["Si", 0.5004, 0.8342, 0.5549], ["Si", 0.5001, 0.3332, 0.5548], ["Si", 0.667, 0.6671, 0.5542], ["Si", 0.8324, 0.9996, 0.5545], ["Si", 0.666, 0.166, 0.5547], ["Si", 0.8328, 0.4992, 0.5547], ["Si", 0.0002, 0.8331, 0.5546], ["Si", 1.0, 0.3335, 0.5543], ["C", 0.1667, 0.5, 0.5406], ["C", 0.3333, 0.8333, 0.5406], ["C", 0.1667, 1.0, 0.5406], ["C", 0.3333, 0.3333, 0.5406], ["C", 0.5, 0.6667, 0.5406], ["C", 0.5, 0.1667, 0.5406], ["C", 0.6667, 0.5, 0.5406], ["C", 0.8333, 0.8333, 0.5406], ["C", 0.6667, 1.0, 0.5406], ["C", 0.8333, 0.3333, 0.5406], ["C", 0.0, 0.6667, 0.5406], ["C", 0.0, 0.1667, 0.5406], ["Si", 0.1667, 0.5, 0.4984], ["Si", 0.3333, 0.8333, 0.4984], ["Si", 0.1667, 1.0, 0.4984], ["Si", 0.3333, 0.3333, 0.4984], ["Si", 0.5, 0.6667, 0.4984], ["Si", 0.5, 0.1667, 0.4984], ["Si", 0.6667, 0.5, 0.4984], ["Si", 0.8333, 0.8333, 0.4984], ["Si", 0.6667, 1.0, 0.4984], ["Si", 0.8333, 0.3333, 0.4984], ["Si", 0.0, 0.6667, 0.4984], ["Si", 0.0, 0.1667, 0.4984], ["C", 0.1667, 0.6667, 0.4843], ["C", 0.3333, 0.0, 0.4843], ["C", 0.1667, 0.1667, 0.4843], ["C", 0.3333, 0.5, 0.4843], ["C", 0.5, 0.8333, 0.4843], ["C", 0.5, 0.3333, 0.4843], ["C", 0.6667, 0.6667, 0.4843], ["C", 0.8333, 0.0, 0.4843], ["C", 0.6667, 0.1667, 0.4843], ["C", 0.8333, 0.5, 0.4843], ["C", 0.0, 0.8333, 0.4843], ["C", 0.0, 0.3333, 0.4843], ["Si", 0.1667, 0.6667, 0.4423], ["Si", 0.3333, 0.0, 0.4423], ["Si", 0.1667, 0.1667, 0.4423], ["Si", 0.3333, 0.5, 0.4423], ["Si", 0.5, 0.8333, 0.4423], ["Si", 0.5, 0.3333, 0.4423], ["Si", 0.6667, 0.6667, 0.4423], ["Si", 0.8333, 0.0, 0.4423], ["Si", 0.6667, 0.1667, 0.4423], ["Si", 0.8333, 0.5, 0.4423], ["Si", 0.0, 0.8333, 0.4423], ["Si", 0.0, 0.3333, 0.4423], ["C", 1.0, 0.5, 0.4284], ["C", 0.1667, 0.8333, 0.4284], ["C", 0.0, 0.0, 0.4284], ["C", 0.1667, 0.3333, 0.4284], ["C", 0.3333, 0.6667, 0.4284], ["C", 0.3333, 0.1667, 0.4284], ["C", 0.5, 0.5, 0.4284], ["C", 0.6667, 0.8333, 0.4284], ["C", 0.5, 1.0, 0.4284], ["C", 0.6667, 0.3333, 0.4284], ["C", 0.8333, 0.6667, 0.4284], ["C", 0.8333, 0.1667, 0.4284], ["Si", 1.0, 0.5, 0.3862], ["Si", 0.1667, 0.8333, 0.3862], ["Si", 0.0, 0.0, 0.3862], ["Si", 0.1667, 0.3333, 0.3862], ["Si", 0.3333, 0.6667, 0.3862], ["Si", 0.3333, 0.1667, 0.3862], ["Si", 0.5, 0.5, 0.3862], ["Si", 0.6667, 0.8333, 0.3862], ["Si", 0.5, 1.0, 0.3862], ["Si", 0.6667, 0.3333, 0.3862], ["Si", 0.8333, 0.6667, 0.3862], ["Si", 0.8333, 0.1667, 0.3862], ["C", 0.1667, 0.6667, 0.3721], ["C", 0.3333, 0.0, 0.3721], ["C", 0.1667, 0.1667, 0.3721], ["C", 0.3333, 0.5, 0.3721], ["C", 0.5, 0.8333, 0.3721], ["C", 0.5, 0.3333, 0.3721], ["C", 0.6667, 0.6667, 0.3721], ["C", 0.8333, 0.0, 0.3721], ["C", 0.6667, 0.1667, 0.3721], ["C", 0.8333, 0.5, 0.3721], ["C", 0.0, 0.8333, 0.3721], ["C", 0.0, 0.3333, 0.3721], ["H", 0.1667, 0.6667, 0.3483], ["H", 0.3333, 0.0, 0.3483], ["H", 0.1667, 0.1667, 0.3483], ["H", 0.3333, 0.5, 0.3483], ["H", 0.5, 0.8333, 0.3483], ["H", 0.5, 0.3333, 0.3483], ["H", 0.6667, 0.6667, 0.3483], ["H", 0.8333, 0.0, 0.3483], ["H", 0.6667, 0.1667, 0.3483], ["H", 0.8333, 0.5, 0.3483], ["H", 0.0, 0.8333, 0.3483], ["H", 0.0, 0.3333, 0.3483], ["Si", 0.9997, 0.5011, 0.0072], ["Si", 0.1717, 0.8344, 0.0004], ["Si", 0.9998, 0.0031, 0.0009], ["Si", 0.1667, 0.3372, 0.9981], ["Si", 0.3386, 0.6662, 0.9994], ["Si", 0.3291, 0.1638, 0.9986], ["Si", 0.5025, 0.4988, 0.9992], ["Si", 0.6654, 0.8314, 0.0018], ["Si", 0.4992, 1.0, 0.9997], ["Si", 0.6695, 0.3289, 0.9977], ["Si", 0.8389, 0.6764, 0.998], ["Si", 0.8309, 0.1639, 0.0003], ["C", 0.1697, 0.6653, 0.0141], ["C", 0.3347, 0.0015, 0.0143], ["C", 0.1661, 0.1706, 0.0136], ["C", 0.3341, 0.4984, 0.0137], ["C", 0.5001, 0.8339, 0.0145], ["C", 0.5015, 0.3308, 0.0118], ["C", 0.6689, 0.6665, 0.0141], ["C", 0.8322, 0.9991, 0.0145], ["C", 0.6672, 0.1653, 0.0142], ["C", 0.8329, 0.5034, 0.0125], ["C", 0.0048, 0.8374, 0.0138], ["C", 0.9982, 0.3325, 0.0137], ["Si", 0.1679, 0.6666, 0.0567], ["Si", 0.3336, 0.0009, 0.0558], ["Si", 0.1673, 0.1678, 0.0556], ["Si", 0.3336, 0.4992, 0.0556], ["Si", 0.5, 0.8333, 0.0561], ["Si", 0.4999, 0.3321, 0.0549], ["Si", 0.6672, 0.6666, 0.0558], ["Si", 0.8325, 0.9994, 0.0564], ["Si", 0.666, 0.1659, 0.0559], ["Si", 0.8324, 0.5007, 0.0561], ["Si", 0.001, 0.8346, 0.0558], ["Si", 0.9997, 0.3326, 0.0566], ["C", 0.1667, 0.5, 0.07], ["C", 0.3333, 0.8333, 0.07], ["C", 0.1667, 1.0, 0.07], ["C", 0.3333, 0.3333, 0.07], ["C", 0.5, 0.6667, 0.07], ["C", 0.5, 0.1667, 0.07], ["C", 0.6667, 0.5, 0.07], ["C", 0.8333, 0.8333, 0.07], ["C", 0.6667, 1.0, 0.07], ["C", 0.8333, 0.3333, 0.07], ["C", 0.0, 0.6667, 0.07], ["C", 0.0, 0.1667, 0.07], ["Si", 0.1667, 0.5, 0.1122], ["Si", 0.3333, 0.8333, 0.1122], ["Si", 0.1667, 1.0, 0.1122], ["Si", 0.3333, 0.3333, 0.1122], ["Si", 0.5, 0.6667, 0.1122], ["Si", 0.5, 0.1667, 0.1122], ["Si", 0.6667, 0.5, 0.1122], ["Si", 0.8333, 0.8333, 0.1122], ["Si", 0.6667, 1.0, 0.1122], ["Si", 0.8333, 0.3333, 0.1122], ["Si", 0.0, 0.6667, 0.1122], ["Si", 0.0, 0.1667, 0.1122], ["C", 0.1667, 0.6667, 0.1262], ["C", 0.3333, 0.0, 0.1262], ["C", 0.1667, 0.1667, 0.1262], ["C", 0.3333, 0.5, 0.1262], ["C", 0.5, 0.8333, 0.1262], ["C", 0.5, 0.3333, 0.1262], ["C", 0.6667, 0.6667, 0.1262], ["C", 0.8333, 0.0, 0.1262], ["C", 0.6667, 0.1667, 0.1262], ["C", 0.8333, 0.5, 0.1262], ["C", 0.0, 0.8333, 0.1262], ["C", 0.0, 0.3333, 0.1262], ["Si", 0.1667, 0.6667, 0.1683], ["Si", 0.3333, 0.0, 0.1683], ["Si", 0.1667, 0.1667, 0.1683], ["Si", 0.3333, 0.5, 0.1683], ["Si", 0.5, 0.8333, 0.1683], ["Si", 0.5, 0.3333, 0.1683], ["Si", 0.6667, 0.6667, 0.1683], ["Si", 0.8333, 0.0, 0.1683], ["Si", 0.6667, 0.1667, 0.1683], ["Si", 0.8333, 0.5, 0.1683], ["Si", 0.0, 0.8333, 0.1683], ["Si", 0.0, 0.3333, 0.1683], ["C", 1.0, 0.5, 0.1822], ["C", 0.1667, 0.8333, 0.1822], ["C", 0.0, 0.0, 0.1822], ["C", 0.1667, 0.3333, 0.1822], ["C", 0.3333, 0.6667, 0.1822], ["C", 0.3333, 0.1667, 0.1822], ["C", 0.5, 0.5, 0.1822], ["C", 0.6667, 0.8333, 0.1822], ["C", 0.5, 1.0, 0.1822], ["C", 0.6667, 0.3333, 0.1822], ["C", 0.8333, 0.6667, 0.1822], ["C", 0.8333, 0.1667, 0.1822], ["Si", 1.0, 0.5, 0.2244], ["Si", 0.1667, 0.8333, 0.2244], ["Si", 0.0, 0.0, 0.2244], ["Si", 0.1667, 0.3333, 0.2244], ["Si", 0.3333, 0.6667, 0.2244], ["Si", 0.3333, 0.1667, 0.2244], ["Si", 0.5, 0.5, 0.2244], ["Si", 0.6667, 0.8333, 0.2244], ["Si", 0.5, 1.0, 0.2244], ["Si", 0.6667, 0.3333, 0.2244], ["Si", 0.8333, 0.6667, 0.2244], ["Si", 0.8333, 0.1667, 0.2244], ["C", 0.1667, 0.6667, 0.2384], ["C", 0.3333, 0.0, 0.2384], ["C", 0.1667, 0.1667, 0.2384], ["C", 0.3333, 0.5, 0.2384], ["C", 0.5, 0.8333, 0.2384], ["C", 0.5, 0.3333, 0.2384], ["C", 0.6667, 0.6667, 0.2384], ["C", 0.8333, 0.0, 0.2384], ["C", 0.6667, 0.1667, 0.2384], ["C", 0.8333, 0.5, 0.2384], ["C", 0.0, 0.8333, 0.2384], ["C", 0.0, 0.3333, 0.2384], ["H", 0.1667, 0.6667, 0.2623], ["H", 0.3333, 0.0, 0.2623], ["H", 0.1667, 0.1667, 0.2623], ["H", 0.3333, 0.5, 0.2623], ["H", 0.5, 0.8333, 0.2623], ["H", 0.5, 0.3333, 0.2623], ["H", 0.6667, 0.6667, 0.2623], ["H", 0.8333, 0.0, 0.2623], ["H", 0.6667, 0.1667, 0.2623], ["H", 0.8333, 0.5, 0.2623], ["H", 0.0, 0.8333, 0.2623], ["H", 0.0, 0.3333, 0.2623], ["Al", 0.6046, 0.9188, 0.7177], ["O", 0.425, 0.9367, 0.8048], ["Zr", 0.1488, 0.8924, 0.773], ["Zr", 0.8674, 0.2786, 0.8522], ["O", 0.8926, 0.3602, 0.9179], ["O", 0.3059, 0.2594, 0.7153], ["Al", 0.5036, 0.6051, 0.772], ["Al", 0.5062, 0.9846, 0.9258], ["Al", 0.8109, 0.6428, 0.6832], ["O", 0.3968, 0.7389, 0.8557], ["O", 0.5536, 0.1587, 0.9119], ["O", 0.5032, 0.405, 0.8845], ["O", 0.4833, 0.7596, 0.6999], ["O", 0.8943, 0.3257, 0.6964], ["O", 0.817, 0.8072, 0.6978], ["O", 0.9872, 0.0141, 0.9642], ["Zr", 0.5446, 0.2561, 0.8735], ["O", 0.6528, 0.1482, 0.8432], ["O", 0.9956, 0.1273, 0.6918], ["O", 0.5092, 0.5154, 0.9634], ["O", 0.1785, 0.8239, 0.6483], ["O", 0.0175, 0.5084, 0.6459], ["O", 0.1463, 0.3296, 0.6476], ["O", 0.3507, 0.8295, 0.9119], ["O", 0.1585, 0.0869, 0.799], ["O", 0.4106, 0.1907, 0.8372], ["Zr", 0.3733, 0.2249, 0.7974], ["O", 0.6772, 0.6425, 0.7567], ["Al", 0.1484, 0.0734, 0.941], ["O", 0.3428, 0.6712, 0.6464], ["O", 0.9655, 0.9774, 0.6462], ["Al", 0.4863, 0.6632, 0.665], ["O", 0.0194, 0.6533, 0.9183], ["Zr", 0.8506, 0.7587, 0.8368], ["O", 0.3539, 0.5956, 0.7514], ["Al", 0.6133, 0.5905, 0.8895], ["Al", 0.5052, 0.661, 0.948], ["O", 0.9423, 0.1888, 0.8815], ["Al", 0.9698, 0.4899, 0.72], ["O", 0.1882, 0.7531, 0.7538], ["Al", 0.7986, 0.9801, 0.9429], ["O", 0.0738, 0.8019, 0.8111], ["O", 0.6941, 0.3204, 0.9628], ["Al", 0.2058, 0.6109, 0.7668], ["O", 0.5019, 0.0029, 0.964], ["Al", 0.0065, 0.0618, 0.8181], ["O", 0.189, 0.8209, 0.9657], ["O", 0.6879, 0.0299, 0.9212], ["O", 0.8325, 0.1525, 0.9634], ["Al", 0.8973, 0.5357, 0.8913], ["O", 0.8171, 0.5897, 0.8075], ["O", 0.5204, 0.6734, 0.909], ["Al", 0.397, 0.7716, 0.8189], ["Al", 0.9791, 0.0472, 0.8887], ["Al", 0.7339, 0.2242, 0.936], ["O", 0.7205, 0.0877, 0.7866], ["Al", 0.3167, 0.9991, 0.6638], ["O", 0.1619, 0.5824, 0.7014], ["Al", 0.1827, 0.7991, 0.928], ["O", 0.1465, 0.3448, 0.9623], ["O", 0.6686, 0.6824, 0.8552], ["O", 0.58, 0.2516, 0.7879], ["O", 0.0313, 0.1826, 0.7555], ["O", 0.2289, 0.5206, 0.9039], ["Al", 0.8314, 0.9494, 0.6723], ["Al", 0.4106, 0.0824, 0.7242], ["Al", 0.8048, 0.8014, 0.7372], ["O", 0.5349, 0.7526, 0.7961], ["O", 0.2209, 0.6296, 0.8056], ["Al", 0.5817, 0.1038, 0.8071], ["O", 0.7572, 0.3872, 0.8701], ["Zr", 0.9298, 0.265, 0.7781], ["O", 0.8396, 0.1804, 0.6462], ["O", 0.5252, 0.2222, 0.6987], ["O", 0.1229, 0.1715, 0.9126], ["Zr", 0.7011, 0.4662, 0.7746], ["O", 0.9524, 0.677, 0.8605], ["O", 0.7748, 0.6124, 0.9051], ["O", 0.3601, 0.6709, 0.9636], ["O", 0.3011, 0.1475, 0.963], ["O", 0.8538, 0.7024, 0.9628], ["O", 0.1098, 0.9162, 0.9207], ["O", 0.6596, 0.8168, 0.648], ["O", 0.8447, 0.9105, 0.8031], ["Zr", 0.6794, 0.1865, 0.6801], ["O", 0.667, 0.3207, 0.6481], ["Zr", 0.0783, 0.3454, 0.9194], ["O", 0.9925, 0.8946, 0.7462], ["Al", 0.6991, 0.9124, 0.7853], ["O", 0.9589, 0.6264, 0.696], ["O", 0.7082, 0.8936, 0.746], ["Al", 0.1027, 0.6517, 0.6709], ["O", 0.9862, 0.979, 0.8535], ["O", 0.6631, 0.8273, 0.9641], ["O", 0.8974, 0.3921, 0.809], ["O", 0.9843, 0.2136, 0.8181], ["O", 0.8198, 0.4525, 0.7445], ["Al", 0.3703, 0.6867, 0.8918], ["Al", 0.9135, 0.7575, 0.926], ["O", 0.5051, 0.5166, 0.645], ["Zr", 0.4589, 0.3666, 0.682], ["O", 0.5435, 0.0337, 0.7265], ["Al", 0.3278, 0.5999, 0.7121], ["O", 0.3795, 0.5037, 0.6901], ["O", 0.8627, 0.9071, 0.914], ["O", 0.8343, 0.6632, 0.6458], ["O", 0.7219, 0.0165, 0.6891], ["O", 0.3337, 0.1626, 0.6482], ["O", 0.262, 0.9798, 0.7006], ["O", 0.6453, 0.5122, 0.6969], ["O", 0.4873, 0.0158, 0.6496], ["Al", 0.9957, 0.2735, 0.6707], ["O", 0.3253, 0.0862, 0.7581], ["Zr", 0.1115, 0.1111, 0.724], ["Zr", 0.0212, 0.5971, 0.8262], ["O", 0.0206, 0.4857, 0.8628], ["O", 0.4708, 0.4367, 0.7856], ["O", 0.054, 0.4539, 0.7535]]}, "definitions": "The barrier for holes is the channel's valence edge less the insulator's, and that for electrons is the insulator's conduction edge less the channel's. By our own rule, the glass's valence edge passes over one filled level for every 20 anions, which in oxides usually puts it 0.2 to 0.7 eV under the highest, and with nitrogen can put it further. Its conduction edge passes over up to as many empty levels that are spread over fewer than ten atoms.", "run_times": ["r²SCAN and HSE06 on the channel's crystal (8 atoms): 8 s on 16 vCPUs (Intel Xeon).", "melt, quench and vibrations of the glass with PET-MAD, 6 runs (114 atoms): 2,028 to 2,134 s each on 4 vCPUs (AMD EPYC).", "r²SCAN relaxation of the glass in the DFT code, 6 runs (114 atoms): 77 to 222 s each on 16 vCPUs (AMD EPYC, Intel Xeon).", "levels of the glass in the DFT code, once with HSE06 and twice with dielectric-dependent PBE0, 6 runs (114 atoms): 200 to 488 s each on 16 vCPUs (AMD EPYC, Intel Xeon).", "melt and quench of the insulator on the channel with PET-MAD, 10 runs (286 atoms): 795 to 2,167 s each on 16 vCPUs (AMD EPYC, Intel Xeon).", "r²SCAN relaxation of the stack in the DFT code, 10 runs (382 atoms): 193 to 562 s each on 16 vCPUs (AMD EPYC, Intel Xeon)."]}